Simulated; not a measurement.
{"formula": "PdHfF6", "space_group": "Fm-3m", "property": "Bader charges", "method": {"name": "r²SCAN, with Bader's analysis of the density", "program": "our DFT code", "known_error": "In our tests on over 100 crystals, our DFT code's and VASP's mean charges of an element differed by 0.01 e in the median, and by about 0.3 e at most, in perchlorates, where our DFT code's match a calculation with all the electrons."}, "notes": ["A Bader charge is not an oxidation state: in a salt it's usually smaller, and in an alloy it also counts how the atoms share the space.", "Our own script averages the atoms' charges, and gives any maximum of the density on a bond between two like atoms of a non-metal or metalloid to those atoms.", "The values leave out spin–orbit coupling.", "The remaining notes are on the crystal's structure and ground state.", "With spin–orbit coupling a gap in r²SCAN is usually too narrow, so it needn't be nearer the real one than the gap without.", "r²SCAN can choose the wrong magnetic order, or give one to a crystal that really has none."], "caution": "The crystal's structure or ground state is in some doubt; see the notes after the results.", "structure": {"cell": {"a": 8.324}, "sites": [["Pd", "4a", 0, 0, 0], ["Hf", "4b", 0.5, 0.5, 0.5], ["F", "24e", 0.26, 0, 0]], "relaxed_in": "r²SCAN", "starting_structure": "a calculated one from the Open Quantum Materials Database"}, "values": {"mean_charges_e": {"Pd": 1.45, "Hf": 2.93, "F": -0.73}, "mean_basin_volumes_Å3": {"Pd": 15.0, "Hf": 9.8, "F": 16.4}}, "ground_state": {"method": "r²SCAN", "program": "our DFT code", "energy_above_hull_meV_per_atom": 44, "magnetic_order": "antiferromagnetic"}, "notes_on_the_results": {"notes": ["The basins leave out 14% of the cell, where the density is under 0.001 electrons per bohr³.", "The remaining notes are on the crystal's structure and ground state.", "Another structure of this formula, one built by analogy in space group R-3, lies 8 meV per atom below the crystal.", "Without a U, the gap in r²SCAN of a compound with moments on an open d shell can be several times too narrow."]}, "run_times": {"this_property": ["Our DFT code, r²SCAN single point with Bader charges (16 atoms, 256 k-points, spin-polarised): 25 s on 16 vCPUs (AMD EPYC)."]}}